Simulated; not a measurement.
{"formula": "DyAs", "space_group": "Fm-3m", "property": "an insulator's band gap by Slater's half-occupation idea, a semilocal stand-in for GW", "method": {"name": "the DFT-1/2 method, starting from the crystal as relaxed in r²SCAN", "program": "VASP 6.6.1; Quantum ESPRESSO 7.5 for the free atoms' tabulated potentials", "run_in": "PBEsol-1/2", "in_general": "Ferreira, Marques and Teles's method (2008) adds to PBEsol the change in an atom's potential on losing half an electron, cut off to give the widest gap. It is self-consistent, without spin–orbit coupling. Against Tran and Blaha's measured gaps (2017), ours average 0.3 eV too wide for 32 semiconductors (at worst 1.0), and too narrow for five wide-gap oxides (0.5), seven wide-gap halides (1.0), and copper(I) oxide and halides (0.9). Quantum ESPRESSO's atomic code gives that change in the potential, and VASP the levels. Our own scripts trim the change, add it to the PAW data, choose the shells and radii, and find the band edges.", "caveats": ["Its base functional and its rule for d shells were kept here partly because the alternatives overshot measured gaps further, and this crystal may have been among those compared.", "Our PAW files hold the 4f electrons of Dy in the core, as those of a trivalent ion, so its 4f moments and levels are left out unless a method treats that shell by name."]}, "caution": "Some of these results are doubtful; see the notes after them.", "structure": {"cell": {"a": 5.802}, "sites": [["Dy", "4a", 0, 0, 0], ["As", "4b", 0.5, 0.5, 0.5]], "relaxed_in": "r²SCAN", "starting_structure": "a measured one from the Crystallography Open Database"}, "values": {"band_gap_in_PBEsol-1/2_in_eV": 0.38, "excess_of_the_least_direct_gap_over_the_band_gap_in_PBEsol-1/2_in_eV": 0.97}, "notes_on_the_results": {"notes": ["Band gap in PBEsol-1/2, by VASP, on the structure that r²SCAN gave: 0.38 eV, indirect, from Γ to X. The least direct gap is 1.35 eV, at X. The crystal's ground state gave it no gap, and this method can open one in a real semimetal too, since it overshoots most semiconductors' gaps and leaves out spin–orbit coupling. In our tests it gave two of four real semimetals about 0.6 eV.", "In plain PBEsol, the valence top's projection on the atoms' orbitals is 88% As p and 12% Dy p. Half an electron was taken from As 4p.", "The radius was scanned on a coarser k-mesh, where plain PBEsol gives no gap, and its bands overlap by at least 1.09 eV. With As 4p's potential cut off at 1.76, 2.06 and 2.41 Å, the gap is 0.21, 0.37 and 0.08 eV, so 2.01 Å was taken, at the peak of a curve through those.", "With the correction, the projection is 89% As p and 11% Dy p at the valence top, and 89% Dy d and 11% As d at the conduction bottom.", "Band gap in r²SCAN itself, by our DFT code in the ground state: none, so it is a metal."], "on_the_method": {"caveats": ["The crystal's ground state gave it no gap, and this method can open one in a real semimetal too, since it overshoots most semiconductors' gaps and leaves out spin–orbit coupling. In our tests it gave two of four real semimetals about 0.6 eV."]}}, "run_times": {"this_calculation": ["VASP, PBEsol-1/2 ground state and band-edge search, with the coarser runs that choose the correction (2 atoms, 432 k-points): 38 s on 16 vCPUs (AMD EPYC)."]}}